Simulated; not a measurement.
{"formula": "NbAl3", "space_group": "I4/mmm", "property": "relaxed structure and ground state", "method": {"name": "PBEsol", "program": "dft", "in_general": "The crystal is relaxed with density functional theory in a plane-wave PAW code, using PBEsol, a GGA functional, with spin. DFT starts from a learned potential's guess (PET-MAD or PET-OMat) where that lies near the starting structure, and from the starting structure too where the guess goes far. A few collinear magnetic orders are tried wherever a moment survives, and the relaxation keeps the starting symmetry unless such an order lowers it. All this is at 0 K, for perfectly ordered crystals, without zero-point energy, spin–orbit coupling, a Hubbard U or long-range dispersion forces."}, "values": {"volume_Å3_per_atom": 15.66, "density_g_per_cm3": 4.61, "formation_energy_eV_per_atom": -0.424, "band_gap_eV": 0.0, "magnetic_order": "none"}, "structure": {"cell": {"a": 3.823, "c": 8.569}, "sites": [["Nb", "2a", 0, 0, 0], ["Al", "2b", 0, 0, 0.5], ["Al", "4d", 0, 0.5, 0.25]], "relaxed_in": "PBEsol", "starting_structure": "a calculated one from the Materials Project", "before_relaxation": {"space_group": "I4/mmm", "cell": {"a": 3.834, "c": 8.585}, "sites": [["Nb", "2a", 0, 0, 0], ["Al", "2b", 0, 0, 0.5], ["Al", "4d", 0, 0.5, 0.25]]}}, "notes_on_the_results": {"notes": ["Relaxed NbAl₃: space group I4/mmm, 4 atoms in the primitive cell, 15.66 Å³ per atom, 4.61 g/cm³", "Neighbours: Nb has 12 Al (4 at 2.70 and 8 at 2.87 Å) [cuboctahedron]. Al1 has 4 Nb at 2.70 Å and 8 Al at 2.87 Å [cuboctahedron]. Al2 has 8 Al (4 at 2.70 and 4 at 2.87 Å) and 4 Nb at 2.87 Å [cuboctahedron]. The shortest Nb–Nb distance is 3.82 Å.", "Formation energy: −0.424 eV per atom, from bcc Nb (space group Im-3m) and fcc Al (space group Fm-3m).", "Magnetism: no moments survive from a start with parallel spins.", "Band gap (PBEsol): none, as the valence and conduction bands overlap, by at least 0.35 eV. The density of states at the Fermi level, averaged over about 0.1 eV, is 0.15 per eV per atom."]}, "run_times": {"this_calculation": ["PBEsol single point, 3 runs (4 atoms): from 4 s (512 k-points, spin-polarised, light settings) to 5 s (147 k-points, spin-polarised) on 4 vCPUs (AMD EPYC), summing to 13 s.", "PBEsol relaxation, 2 runs (4 atoms, 5 steps): 4 s (600 k-points) and 15 s (3,456 k-points) on 4 vCPUs (AMD EPYC).", "PBEsol single point with band energies, 4 runs (4 atoms, 800 k-points): from 4 s (bands at 28 k-points) to 8 s (bands at 969 k-points) on 4 vCPUs (AMD EPYC), summing to 21 s.", "Together these used 3.5 vCPU-minutes."]}}